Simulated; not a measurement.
{"fragment": "W(C2H4)Cl4", "formula": "WC2H4Cl4", "face": "W(110)", "about": "Part of a network of reactions for the thermal atomic layer deposition of W on itself. The slab was cut from the crystal at rev-vdW-DF2's lattice (a = 3.172 Å), and is 6.7 Å thick, with its lowest 50% of atoms held. In rev-vdW-DF2's tests of this slab with Cl, CO and an adatom, a finer k-mesh than the energies' moved an energy of adsorption by up to 0.04 eV (2.1%), a wider cell (where the site was the same) by 0.010 eV (0.5%), and more held layers by 0.02 eV (0.8%), where the percentages are of those energies' mean size.", "method": "Plane-wave PAW DFT. rev-vdW-DF2 made the structures and vibrations, from starts that learned potentials proposed, and r²SCAN+rVV10, optB88-vdW and RPBE are single points on those structures. optB88-vdW is close kin to rev-vdW-DF2, so their agreement shows little, and RPBE has no dispersion, so it binds large fragments too weakly. A star marks what is adsorbed. Each fragment is alone in its cell on a clean face, where a film that grows is crowded and rough. Energies are electronic, with no zero-point energy unless they say so. The slab is W64, with its lowest 32 atoms held, in a cell of 1.14 nm² by 25 Å, with a dipole correction. Its k-mesh is 3×3 for structures and 3×3 for energies, which are extrapolated from a Gaussian smearing of 0.2 eV. Each energy had a search for lower electronic states. rev-vdW-DF2's also tested for a magnet, and the other methods have spin only where it found one. Free molecules and solids were relaxed in rev-vdW-DF2 too, in cells and meshes of their own, and each method has one cutoff for them and the slab. Atoms count as bonded within 1.22 times the sum of their covalent radii plus 0.1 Å, and hollows of different stacking aren't told apart. Wavenumbers are with the slab held still, so by the reduced mass the stretch of a bond to one of its atoms is too low, by up to about half where that atom is much the lighter.", "search": "The learned potential PET-MAD relaxed 112 starts, which were made by docking it at random sites. It then tried 96 changes to the lowest. Another learned potential relaxed 144 more starts. DFT relaxed 2 of the proposed structures.", "known_errors": ["Against 9 binding energies of H, O and small molecules on Ru, Rh and Ir, derived from measurements, the mean absolute error was 0.33 eV (29% of the mean size) in rev-vdW-DF2, 0.49 (43%) in r²SCAN+rVV10, 0.33 (29%) in optB88-vdW and 0.29 (25%) in RPBE. In rev-vdW-DF2, all of them were too strong. RPBE's error is mostly that of NH₃ and two alkanes, which it binds too weakly or not at all. In rev-vdW-DF2, 7 differences between them of over 0.2 eV (0.61 on average) were 25% off, and 100% had the right sign. So rev-vdW-DF2 missed our pass mark (0.2 eV and 25%, with differences under 50% off and 85% right in sign). Trends between faces are barely tested. No measured case had a halogen, a precursor or a large ligand, or was on Mo or a compound.", "In all 26 whole reactions that were checked against tabulated enthalpies (of metal halides, carbonyls and RuO₄), all four methods put the way from the gaseous precursor to the film too far uphill, by a mean 1.6 to 1.9 eV a molecule (47% to 57% of the mean size). Their spread doesn't show this error, and how it's shared among the steps is unknown.", "A random 75 early fragments were searched again, about three times as hard and from another seed. In rev-vdW-DF2 that found a state over 0.1 eV lower (3% of a mean formation energy) in 6 of them, by at most 0.8 eV. The larger ones among them had had about 50 to 65 starts on PET-MAD, where later ones have 112."], "first_starts_that_became_something_else_on_PET-MAD": {"W(C2H4)Cl2* + 2 Cl*": 35, "W(C2H4)Cl3* + Cl*": 32, "W(C2H4)Cl* + 3 Cl*": 17, "W(CH2CH)Cl2* + 2 Cl* + H*": 2, "others": 1}, "formation_energy_eV": {"reaction": "W(solid) + 2 CH4(g) + 4 HCl(g) → W(C2H4)Cl4* + 4 H2(g)", "rev-vdW-DF2": -4.36, "r²SCAN+rVV10": -4.81, "optB88-vdW": -4.41, "RPBE": -1.59, "range": "3.22 eV, 85% of their mean size (0.45 eV without RPBE)", "signs": "agree"}, "in_rev-vdW-DF2": {"bonded": "W to 4 W; C to 1 W; C to 3 W; H to 1 W; Cl to 2 W (×2); Cl to 1 W", "bonds_to_the_slab_Å": {"W1–W(s)": [2.65, 2.65, 2.96, 2.99], "C2–W(s)": [2.24], "C5–W(s)": [2.29, 2.33, 2.42], "H6–W(s)": [2.1], "Cl9–W(s)": [2.55, 2.66], "Cl10–W(s)": [2.56, 2.66], "Cl11–W(s)": [2.45]}, "own_bonds_Å": {"W1–C2": 2.34, "W1–H4": 2.12, "C2–C5": 1.52, "C5–H6": 1.15, "W1–Cl8": 2.42, "W1–Cl9": 2.67, "W1–Cl10": 2.62, "W1–Cl11": 2.52}, "bader_charge_e": -1.96, "bader_charges_e": {"W1": 1.05, "C2": -0.43, "C5": -0.49, "Cl8": -0.57, "Cl9": -0.56, "Cl10": -0.55, "Cl11": -0.55}, "work_function_eV": {"clean": 5.02, "with_it": 5.32}, "d_band_centre_of_the_bonded_atoms_when_clean_eV": 0.0, "largest_move_of_a_slab_atom_Å": 0.17, "wavenumbers_cm-1": "47 72 76 97 115 119 127 133 151 155 196 223 228 233 269 292 325 341 388 434 531 653 898 994 1077 1126 1141 1275 1310 2413 2582 2711 2990", "structure_Å": "W1 0.00 0.00 2.09; C2 1.57 -1.71 2.34; H3 2.52 -1.49 2.86; H4 0.77 -1.68 3.13; C5 1.53 -3.08 1.69; H6 0.57 -3.62 2.01; H7 2.37 -3.73 2.10; Cl8 0.04 0.08 4.51; Cl9 -2.20 -1.50 2.27; Cl10 2.18 1.45 2.26; Cl11 -1.84 1.68 2.48; W(s) -0.97 -1.35 0.04; W(s) -1.77 1.30 0.06; W(s) 1.76 -1.35 0.14; W(s) 0.95 1.33 0.02; W(s) 0.00 -3.92 0.01; W(s) 2.81 -3.93 -0.01; W(s) -3.68 -1.30 0.06; W(s) 3.68 1.23 0.08"}, "doubts": ["Some of these results are doubtful; see the notes after them."], "notes_on_the_results": {"doubts": ["In DFT 1 of its 2 starts didn't stay whole, and the lowest of those became W(C2H4)Cl3* + Cl*, so this minimum may be a high and short-lived one, whose energy is no guide to how strongly the face binds it."]}, "run_times": ["a search for a fragment's poses with the learned potential PET-MAD (75 atoms): 1,052 s on 16 vCPUs (Intel Xeon).", "relaxations with a learned potential, and not DFT (75 atoms): 20 s on one shared H100.", "rev-vdW-DF2 relaxation of a slab, 3 runs (64 to 75 atoms): 78 to 554 s each on 16 vCPUs (AMD EPYC, Intel Xeon).", "rev-vdW-DF2 single point on a slab, with a search for lower electronic states, 3 runs (64 to 75 atoms): 122 to 416 s each on 16 vCPUs (AMD EPYC, Intel Xeon).", "r²SCAN+rVV10 single point on a slab, with a search for lower electronic states, 2 runs (64 to 75 atoms): 151 to 164 s each on 16 vCPUs (AMD EPYC).", "optB88-vdW single point on a slab, with a search for lower electronic states, 2 runs (64 to 75 atoms): 45 to 77 s each on 16 vCPUs (AMD EPYC).", "RPBE single point on a slab, with a search for lower electronic states, 2 runs (64 to 75 atoms): 29 to 76 s each on 16 vCPUs (AMD EPYC).", "rev-vdW-DF2 force constants of an adsorbate by finite differences in the DFT code, 2 runs (75 atoms): 571 to 3,288 s each on 16 vCPUs (AMD EPYC, Intel Xeon)."]}